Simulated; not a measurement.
{"formula": "ZnS", "space_group": "P6_3mc", "property": "point defect", "of": {"defect": "F on S's site", "site": ["S", "2b", "1/3", "2/3", 0.4375]}, "method": {"name": "r²SCAN supercell at one k-point, searched from several starting structures in PBEsol, corrected for its size, and set against HSE06's band edges, with the energies of the states that are stable or nearly so from a larger supercell of 112 atoms", "program": "VASP 6.6.1, with our DFT code for the band edges and the permittivity, and pydefect 0.10.1 for the correction", "known_error": "Twenty donors' levels were 0.15 eV from measured ones on average, but the seven deeper than 0.1 eV were 0.4 off and the worst 1.4; formation energies were 0.5 eV off for Schottky and Frenkel pairs, nearly all in halides, and a like calculation of neutral oxygen vacancies was 0.8 eV off; those tests had no larger supercell."}, "notes": ["Only the nearest neighbours are listed, so longer bonds may be left out. An element's sites are numbered in the order in which the structure lists them. HSE06 often makes so wide a gap too narrow, by a few tenths of an eV or, in the widest, by over 2 eV, so levels may lie further from one edge or both than is given, and one just inside the true gap may be missed. The edges' error also passes into the formation energies of charged states, and of those with a shallow or localised carrier.", "The remaining notes are on the crystal's structure and ground state.", "The gap in r²SCAN is typically 20 to 30% too narrow, by our tests."], "caution": "Some of these results are doubtful; see the notes after them.", "structure": {"cell": {"a": 3.809, "c": 12.466}, "sites": [["Zn", "2a", 0, 0, 0], ["Zn", "2b", "1/3", "2/3", 0.2499], ["S", "2a", 0, 0, 0.1871], ["S", "2b", "1/3", "2/3", 0.4375]], "relaxed_in": "r²SCAN", "starting_structure": "a measured one from the Crystallography Open Database"}, "values": {"host_band_gap_eV": 3.4, "stable_charges": [1, -1], "transition_levels": [{"charges": "+1/-1", "above_valence_band_eV": 2.56, "below_conduction_band_eV": 0.84}], "formation_energy_with_fermi_level_at_valence_band_top_eV": {"+1": -0.7, "-1": 4.42}, "formation_energy_with_fermi_level_in_mid_gap_eV": 1.0, "growth_for_these_energies": {"favours_the_defect": "most", "chemical_potentials_from_elements_at_0_K_eV": {"F": -3.89, "S": -1.96}, "in_equilibrium_with": ["elemental Zn", "solid ZnF₂ from the Materials Project"]}}, "ground_state": {"method": "r²SCAN", "program": "our DFT code", "energy_above_hull_meV_per_atom": 0, "magnetic_order": "none"}, "notes_on_the_results": {"notes": ["Charges from +1 to −1 were calculated, in a supercell of 56 atoms whose images lie 10.1 Å apart. There, at one mean-value k-point, away from Γ, VASP relaxed 22 defect structures with PBEsol, and then, with r²SCAN, the best at each charge that the defect held. A relaxation stops, often at its first step in the second functional, once it is predicted to gain under 4 meV more in the first or 8 meV in the second, and that gain is counted. One that runs out of steps may have up to 50 meV left. The size correction (after Kumagai and Oba) uses a static permittivity of 8.4 to 8.6 by axis. Each of two sites of S had its own search through the charges. The numbers here are for the site S2, on which the defect costs least in r²SCAN, to within 0.05 eV, at a charge of −1.", "Aligned by the mean electrostatic potential, HSE06's valence-band top lies 0.46 eV below r²SCAN's, and its conduction-band bottom 0.19 eV above r²SCAN's, whose gap is 2.75 eV with the supercell's settings. Unless it is said below, a deep level stays put while those edges move, so its depth changes by that edge's shift.", "With r²SCAN, VASP also relaxed the states that are stable or nearly so in a larger supercell, of 112 atoms whose images lie 13.2 Å apart, and corrected them likewise. That changed their energies by −0.01 eV at +1, +0.01 eV at 0, +0.04 eV at 0 with the electron trapped and +0.03 eV at −1. The results include those changes, while the structures, the relaxation that follows a capture and any other state's energy are the first cell's. Counting from the valence-band top, the first cell alone gave (+1/−1) at 2.54 eV.", "The level (+1/−1) takes more than one electron at once (negative U), and there the charge 0 lies 0.10 eV higher with its electron self-trapped (and its self-interaction taken out).", "At a charge of +1, it has 3 Zn at 2.18 to 2.24 Å, where S had 4 Zn at 2.33 Å (of which 1 Zn is now 3.26 Å away), and lies 0.4 Å off the site. At a charge of −1, it has 3 Zn at 2.00 to 2.43 Å, where S had 4 Zn at 2.33 Å (of which 1 Zn is now 3.01 Å away), and lies 1.1 Å off the site, and one Zn atom has moved 0.9 Å towards the defect's site.", "The following capture's numbers are only for information, and aren't settled, since one of its two states is never stable. At a charge of 0 the defect can capture a hole from the valence-band top, which frees 2.66 eV. The atoms then move, by 6.5 amu^½ Å in mass-weighted distance, and give 1.09 eV to phonons, so the emission peaks at 1.57 eV. Of that relaxation, 0.14 eV is the correction for the cell's size, mostly for the ions' polarisation beyond it. The motion and its forces are only those within the cell. By the forces that set off that motion, the phonons' mean energy is 23 meV, and so the Huang–Rhys factor is 48. That makes the band 0.37 eV wide at half its height in the cold, and 0.58 eV at 300 K. The two states' parabolas cross 0.56 eV up, which is the classical barrier to capture without light. Any error in HSE06's gap passes into these energies. This capture is at the level (+1/0), 2.66 eV above the valence-band top and 0.74 eV below the conduction-band bottom. That isn't among the levels above, since the state at a charge of 0 misses being stable by 0.10 eV where it comes nearest. In that state the electron traps itself. 30% of its orbital is on one Zn, with 12% on another Zn, 8% on one F and 15% in all on two S nearby. The first Zn's 3 bonds to S, of 2.25 Å, lengthen by between 0.11 and 0.18 Å. The Zn moves 0.65 Å relative to those neighbours.", "The levels on the other site are only for information, and are from r²SCAN's energies in the first supercell, counted from HSE06's valence-band top. On S1 it costs 0.04 eV more in mid-gap, and has (+1/−1) at 2.50 eV.", "With the Fermi level at the valence-band top, the formation energy is 1.96 eV at a charge of 0. By these runs that charge is never stable.", "F₂ is taken as no richer than at 1000 K and 1 bar, and all else is at 0 K. With the Fermi level less than 0.70 eV above the valence-band top its energy is below zero, so it would form until it had pushed the Fermi level back.", "Another form of this crystal is 1 meV per atom lower, so this one may be unstable to a distortion that this supercell can't hold."]}, "run_times": {"this_property": ["Our DFT code, r²SCAN single point (8 atoms, 72 k-points): 7 s on 4 vCPUs (AMD EPYC).", "Our DFT code, HSE06 single point (8 atoms, 72 k-points): 16 s on 16 vCPUs (AMD EPYC).", "Our DFT code, r²SCAN single point with band energies (8 atoms, 192 k-points, bands at 4 k-points): 6 s on 4 vCPUs (AMD EPYC).", "Our DFT code, r²SCAN DFPT Γ-point phonons, permittivity and Born charges with their ground state (8 atoms, 147 k-points, further k-points of its own for the field's response): 23 s on 16 vCPUs (AMD EPYC).", "pydefect, finite-size charge corrections, 36 runs: 2 to 3 s each on 4 vCPUs, summing to 89 s.", "Its runs, timed or not, include those on the perfect crystal, and any on an element, but not those behind its hull of competing phases."]}}